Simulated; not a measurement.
{"formula": "BaMgAuSn2", "space_group": "I-4m2", "property": "Mössbauer parameters", "of": {"nucleus": "197Au"}, "method": {"name": "r²SCAN", "program": "dft", "known_error": "Those of linear gold(I) were 11 to 38% too small, and those of square-planar gold(III) up to 1.9 mm/s off, most of all where the measured one is near zero."}, "notes": ["Spin–orbit coupling is left out, which can move the gradients at and beside Au and Sn. In our tests it moved some heavy elements' by next to nothing, and Bi's in Bi₂Se₃ by over half."], "structure": {"cell": {"a": 4.759, "c": 12.123}, "sites": [["Ba", "2a", 0, 0, 0], ["Mg", "2c", 0, 0.5, 0.25], ["Au", "2d", 0, 0.5, 0.75], ["Sn", "4e", 0, 0, 0.3802]], "relaxed_in": "r²SCAN", "starting_structure": "a calculated one from the Alexandria database"}, "values": {"sites": {"Au": {"isomer_shift_mm_per_s": null, "quadrupole_splitting_mm_per_s": -0.51, "Vzz_1e21_V_per_m2": -4.81, "asymmetry": 0, "Vzz_axis": "along c"}}}, "ground_state": {"method": "r²SCAN", "program": "dft", "energy_above_hull_meV_per_atom": 54, "magnetic_order": "none"}, "notes_on_the_results": {"notes": ["The parameters are for atoms at rest. Velocities are for the γ ray of 77.3 keV. The splitting has the sign of eQVzz, for the ground level's tabulated quadrupole moment Q of +547 mb (Stone, IAEA, INDC(NDS)-0833, 2021).", "At Au the isomer shift comes out as +2.02 mm/s.", "By Löwdin's projections in the DFT code, Au's d orbitals hold 9.70 electrons, and dxy + dx²−y² − (dxz + dyz)/2 − dz² is +0.02, with z along the axis of Vzz. These counts move charge from anions to cations, so they compare only between sites with like neighbours, and to about 0.03 electron. A positive imbalance makes Vzz more positive, but uneven p orbitals, which aren't counted, often outweigh it.", "The isomer shift is against a source in Pt, from the density at the nucleus by a straight line that is fitted to the measured shifts of 12 sites. It misses those by nearly a fifth of their range, so the shift isn't given as a value."]}, "run_times": {"this_property": ["r²SCAN single point with electric field gradients (5 atoms, 3,087 k-points): 75 s on 4 vCPUs (Intel Xeon).", "r²SCAN single point with electric field gradients on a coarser k-mesh as a check (5 atoms, 1,600 k-points): 32 s on 4 vCPUs (Intel Xeon).", "r²SCAN single point (5 atoms, 800 k-points): 23 s on 4 vCPUs (Intel Xeon).", "Together these used 8.7 vCPU-minutes."]}}